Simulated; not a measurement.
{"formula": "Bi14Mo5O36", "space_group": "C2", "property": "doping limits", "method": {"name": "r²SCAN supercells of the charged native defects, at one k-point, corrected for their size, and set against HSE06's band edges", "program": "VASP 6.6.1, with our DFT code for the band edges and the permittivity, and pydefect 0.10.1 for the correction", "known_error": "Where two crystals' limits differed by 0.75 eV or more, the one with the lower value had reached the higher measured carrier density in 26 of 26 p-type pairs, mostly against three oxides, and 36 of 47 n-type ones, and in wide gaps the limits can be too hopeful by 0.7 eV or more."}, "notes": ["A limit is the Fermi level at which the first of these native defects costs nothing, and says nothing of whether a dopant dissolves or is shallow."], "caution": "Some of these results are doubtful; see the notes after them.", "structure": {"cell": {"a": 34.482, "b": 5.665, "c": 8.664, "beta": 99.48}, "sites": [["Bi", "4c", 0.0263, 0, 0.327], ["Bi", "4c", 0.0518, 0.5, 0.6067], ["Bi", "4c", 0.1049, 0.4772, 0.2676], ["Bi", "4c", 0.1301, 0.9735, 0.557], ["Bi", "4c", 0.1805, 0.0077, 0.2252], ["Bi", "4c", 0.2101, 0.5616, 0.5322], ["Bi", "4c", 0.2414, 0.0032, 0.8111], ["Mo", "2a", 0, 0.4906, 0], ["Mo", "4c", 0.0813, 0.9862, 0.94], ["Mo", "4c", 0.1611, 0.5157, 0.9007], ["O", "2b", 0, 0.2136, 0.5], ["O", "2b", 0, 0.7106, 0.5], ["O", "4c", 0.0137, 0.3199, 0.8451], ["O", "4c", 0.0393, 0.6707, 0.0896], ["O", "4c", 0.0451, 0.8552, 0.7942], ["O", "4c", 0.0683, 0.1389, 0.1049], ["O", "4c", 0.0733, 0.2666, 0.4287], ["O", "4c", 0.0764, 0.7555, 0.4466], ["O", "4c", 0.1052, 0.1895, 0.8351], ["O", "4c", 0.1181, 0.7768, 0.0165], ["O", "4c", 0.1282, 0.6139, 0.7291], ["O", "4c", 0.1497, 0.2128, 0.3777], ["O", "4c", 0.1525, 0.7272, 0.3924], ["O", "4c", 0.1559, 0.3711, 0.0839], ["O", "4c", 0.1918, 0.3157, 0.819], ["O", "4c", 0.195, 0.7467, 0.9577], ["O", "4c", 0.198, 0.9095, 0.6251], ["O", "4c", 0.2317, 0.7313, 0.3422], ["O", "4c", 0.2329, 0.2142, 0.3064]], "relaxed_in": "r²SCAN", "starting_structure": "a calculated one from the Materials Project"}, "values": {"host_band_gap_eV": 3.64, "p_type_limit_above_valence_band_eV": null, "n_type_limit_below_conduction_band_eV": null, "growth_for_these_limits": "the best for each doping"}, "ground_state": {"method": "r²SCAN", "program": "our DFT code", "energy_above_hull_meV_per_atom": 1, "magnetic_order": "none"}, "notes_on_the_results": {"notes": ["The limits are from vacancies of Bi, Mo and O; the vacancy of a whole MoO₄ ion; interstitial Bi, Mo and O; the antisites O on Bi, O on Mo, Bi on O, Mo on O, Mo on Bi and Bi on Mo. Of the sites of Bi and O, only three each were calculated. Net charges are in brackets, with any spin. With its electrons paired, each is taken at its usual charges, or, if it has none, at growing charges of both signs, up to one that is too great for it, and beyond 4 only as far as its ions' full charges lead. Unpaired electrons are tried where one of those states has a level for them. A listed state needn't be the defect's stable one anywhere in the gap, and at a high charge may include carriers that the host traps beside it. No molecular ion was calculated as an interstitial. The supercell has 110 atoms, and its images lie 10.4 Å apart. There, at one mean-value k-point, away from Γ, VASP relaxed 170 defect structures with PBEsol, and then, with r²SCAN, each defect's best at each charge that it held. A relaxation stops, often at its first step in the second functional, once it is predicted to gain under 4 meV more in the first or 8 meV in the second, and that gain is counted. One that runs out of steps may have up to 50 meV left. The size correction (after Kumagai and Oba) uses a static permittivity of 28 to 43 by axis.", "Aligned by the mean electrostatic potential, HSE06's valence-band top lies 0.49 eV below r²SCAN's, and its conduction-band bottom 0.30 eV above r²SCAN's, whose gap is 2.84 eV with the supercell's settings. These values leave out spin–orbit coupling, which narrows the ground state's gap by 0.10 eV. HSE06 can make a gap this wide too narrow, and both limits too hopeful. In our tests the limits were up to 0.7 eV too hopeful in main-group oxides and nitrides, and the gaps fell shortest in salts, while those of titanates and a tantalate were about right. The chemical potentials are bounded by the crystal's competing phases, calculated in our DFT code with r²SCAN at 0 K, and by O₂ at 1000 K and 1 bar, with free energies from CODATA and the NIST-JANAF tables. Any lower form of its own formula is ignored. These energies put the crystal 1 meV per atom above its competing phases of other formulas, which is within the functional's error, so it is taken as level with them, which narrows the chemical potentials' range or fixes them.", "p-type limit: not settled, since a calculation gave no energy for interstitial Mo (6+) and Mo on Bi (3+), which might pin first. The structures that did settle put it at 1.64 eV or more, counted from the valence-band top into the gap. With the Fermi level at that value, the MoO₄ vacancy (2+) costs nothing. This is with chemical potentials, counted from the elements at 0 K, of −1.63 eV for Bi, −5.85 eV for Mo and −1.10 eV for O, in equilibrium with O₂ gas at 1000 K and 1 bar, solid Bi₂MoO₆ from the Materials Project and solid Bi₁₀Mo₃O₂₄ from the Materials Project.", "In that growth, with the Fermi level at the valence-band top, the formation energies, in the order in which the donors would pin it, are −3.29 eV for the MoO₄ vacancy (2+), −2.53 eV for the O vacancy (2+), −5.55 eV for Bi on O (5+), −3.24 eV for Bi on O (4+, spin 1/2), −1.96 eV for interstitial Bi (3+), −2.84 eV for interstitial Bi (5+), −3.32 eV for Mo on O (6+), −1.77 eV for Mo on O (5+, spin 1/2), −0.71 eV for Bi on O (3+), 0.10 eV for the O vacancy (+, spin 1/2), 0.81 eV for interstitial Bi (2+, spin 1/2), 2.38 eV for Mo on O (3+, spin 1/2), 3.47 eV for Mo on O (4+), 1.86 eV for Bi on O (2+, spin 1/2), 3.48 eV for O on Bi (3+), 3.72 eV for O on Bi (2+, spin 1/2), 6.00 eV for O on Mo (2+), 3.99 eV for O on Bi (+), 4.08 eV for Bi on O (+) and 6.84 eV for O on Mo (+, spin 1/2). Where a defect costs more at a greater charge, by these energies it never takes that charge with the Fermi level in the gap. For a lower form of interstitial Bi (5+), Mo on O (2+), a lower form of Mo on O (4+), a lower form of Mo on O (6+), Mo on O (8+), Mo on O (+) and Mo on O (7+) there is only a rough estimate from PBEsol, by which each would pin the Fermi level later. Around the MoO₄ vacancy (2+), its 8 nearest Bi (at first 3.92 to 4.11 Å away) move about 0.05 Å outwards, and its 4 nearest Mo (at first 4.05 to 4.11 Å away) move by under 0.05 Å on average, counted from where the ion's middle was.", "n-type limit: not settled, since a calculation gave no energy for the Mo vacancy (6−), which might pin first. The structures that did settle put it at 0.78 eV or more, counted from the conduction-band bottom into the gap. With the Fermi level at that value, interstitial O (2−) costs nothing. This is with chemical potentials, counted from the elements at 0 K, of 0.00 eV for Bi, −2.59 eV for Mo and −2.18 eV for O, in equilibrium with elemental Bi, solid Bi₂MoO₆ from the Materials Project and solid Bi₁₀Mo₃O₂₄ from the Materials Project.", "In that growth, with the Fermi level at the conduction-band bottom, the formation energies, in the order in which the acceptors would pin it, are −1.56 eV for interstitial O (2−), −2.13 eV for Bi on Mo (3−), −1.51 eV for the Bi vacancy (3−), −2.12 eV for O on Bi (5−), −0.32 eV for Bi on Mo (2−, spin 1/2), −0.10 eV for O on Mo (7−, spin 1/2), 0.26 eV for O on Mo (6−), 0.73 eV for O on Mo (8−), 0.55 eV for O on Bi (4−, spin 1/2), 1.72 eV for O on Mo (5−, spin 1/2), 1.73 eV for Bi on O (4−, spin 1/2), 1.08 eV for the Bi vacancy (2−, spin 1/2), 1.79 eV for O on Bi (3−), 2.15 eV for Bi on O (3−, spin 1), 0.86 eV for interstitial O (−, spin 1/2), 4.57 eV for Mo on O (4−, spin 1), 2.52 eV for Bi on O (2−, spin 1/2), 1.39 eV for Bi on Mo (−), 3.26 eV for O on Bi (2−, spin 1/2), 5.13 eV for Mo on O (3−, spin 1/2), 5.96 eV for Mo on O (2−), 3.23 eV for Bi on O (−), 7.27 eV for O on Mo (2−), 4.64 eV for O on Bi (−, spin 1) and 6.52 eV for Mo on O (−, spin 1/2). Where a defect costs more at a greater charge, by these energies it never takes that charge with the Fermi level in the gap. For O on Mo (4−), a lower form of O on Mo (6−) and O on Mo (3−) there is only a rough estimate from PBEsol, by which each would pin the Fermi level later. Interstitial O (2−) has 3 Bi at 2.17 to 2.38 Å and 1 O at 2.59 Å.", "Interstitial Bi (4+), O on Mo (4+) and O on Mo (3+) are left out, since each doesn't hold that charge here, and takes electrons from the valence band or from distant atoms. Whether a defect holds a charge was tested only in PBEsol or r²SCAN, so a state that is left out might be held with the Fermi level between r²SCAN's band edge and HSE06's. One of the runs for each of Mo on O (4+), Mo on O (5+, spin 1/2) and O on Bi (5−) gave no usable energy, so a cheaper form may have been missed. A hole or an electron in a wide orbital that is made of a band's own states is taken to move with that band's edge from r²SCAN to HSE06. The formation energies above include that change, which is 0.61 eV for O on Mo (8−).", "The remaining notes are on the crystal's structure and ground state.", "Without spin–orbit coupling, a wide gap in r²SCAN of an oxide of Bi is typically within about 10% of the measured edge of absorption."]}, "run_times": {"this_property": ["Our DFT code, r²SCAN single point (55 atoms, 60 k-points): 52 s on 16 vCPUs (AMD EPYC).", "Our DFT code, HSE06 single point with band energies (55 atoms, 15 k-points, bands at 6 k-points): 11 min on 32 vCPUs (AMD EPYC).", "Our DFT code, r²SCAN single point with band energies (55 atoms, 25 k-points, bands at 4 k-points): 28 s on 16 vCPUs (AMD EPYC).", "Our DFT code, r²SCAN DFPT Γ-point phonons, permittivity and Born charges with their ground state (55 atoms, 25 k-points, further k-points of its own for the field's response): 16 min on 16 vCPUs (AMD EPYC).", "pydefect, finite-size charge corrections, 215 runs: 2 to 4 s each on 4 vCPUs (AMD EPYC), summing to 10 min.", "Its runs, timed or not, include those on the perfect crystal, and any on an element, but not those behind its hull of competing phases."]}}